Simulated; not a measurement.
{"formula": "BaTiO3", "space_group": "P2_1/m", "property": "spin–orbit splittings at the band edges", "method": {"name": "r²SCAN with spin–orbit coupling", "program": "dft", "known_error": "In our tests on 11 semiconductors with no atom heavier than tellurium, r²SCAN's split-off energies were typically 5% under the measured ones (in Carrier and Wei, arXiv:cond-mat/0403409), while its gaps are usually too narrow, and its spin splittings have had only one test against measurement (Sakano et al., arXiv:1205.3005)."}, "notes": ["The bands, and so the gap, were made self-consistent with spin–orbit coupling, with no atom moved.", "The crystal has an inversion, which with time reversal keeps every level twofold, so no band's spins are split.", "Coordinates of k are in the reciprocal axes of the conventional cell.", "The remaining notes are on the crystal's structure and ground state.", "The crystal lies 74 meV per atom above another structure of this formula, a measured one (COD 9016624) in space group R3m.", "In a wide-gap oxide of Ti, V, Nb, Ta, Mo or W, the gap in r²SCAN is typically 0 to 15% below the measured edge of absorption, by our tests."], "structure": {"cell": {"a": 5.666, "b": 5.338, "c": 6.727, "beta": 109.06}, "sites": [["Ba", "2e", 0.0494, 0.25, 0.252], ["Ti", "2e", 0.4199, 0.25, 0.9082], ["O", "2e", 0.183, 0.25, 0.6616], ["O", "4f", 0.3151, 0.5022, 0.0636]], "relaxed_in": "r²SCAN", "starting_structure": "a calculated one from the Alexandria database"}, "values": {"r²SCAN_gap_without_the_coupling_eV": 4.2, "r²SCAN_gap_with_the_coupling_eV": 4.2, "valence_top_at": "near k = (0.5, 0, −0.25)", "conduction_bottom_at": "zone-boundary point k = (0.5, 0, 0)", "valence_spin_splitting_meV": 0, "valence_spin_splitting_coefficient_α_eV_Å": 0, "conduction_spin_splitting_meV": 0, "conduction_spin_splitting_coefficient_α_eV_Å": 0}, "measured": ["Measured on BaTiO3 (P4mm): band gap 3.2 eV.", "Measured on BaTiO3 (tetragonal, P4mm): band gap 3.2 eV (approximate)."], "ground_state": {"method": "r²SCAN", "program": "dft", "energy_above_hull_meV_per_atom": 74, "magnetic_order": "none"}, "notes_on_the_results": {"notes": ["Without the coupling, neither edge is a threefold level that lies clear of the other bands, so no split-off energy is given."]}, "run_times": {"this_property": ["r²SCAN+SOC single point with band energies (10 atoms, 60 k-points, with a search for the band edges over many further k-points): 11 s on 16 vCPUs (AMD EPYC)."]}}